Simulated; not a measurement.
{"formula": "CsInPu2Cl8", "space_group": "P2/m", "property": "effective masses", "method": {"name": "r²SCAN+rVV10 without spin–orbit coupling or phonons, as the bare bands' conductivity masses, averaged over each edge's carriers at 300 K", "program": "The DFT code and BoltzTraP2 26.3.1"}, "notes": ["A carrier's mass is the harmonic mean over directions.", "The distance to the next band is the least at one k-point, among the states within 0.1 eV of the edge.", "The moments are held in their order, which a real crystal may have lost at 300 K. Another order, even of nearly the same energy, can halve or double a heavy mass.", "Values are capped at 50 mₑ. A heavier mass is only rough, and the interpolation's noise can make it far too light.", "In reality an actinide's 5f bands are much changed by spin–orbit coupling and by correlation, which are left out, so the figures for any edge that is made of them are only a rough guide.", "Coordinates of k are in the reciprocal axes of the conventional cell.", "The remaining notes are on the crystal's structure and ground state.", "A partly filled 5f shell has several states in r²SCAN, and a calculation can end in one that is up to 0.1 eV per atom above the lowest, with another gap and another ranking of the magnetic orders.", "r²SCAN puts the filled 5f levels of plutonium too high and the empty ones too low, so the real gap may be much wider than r²SCAN's, as it was by 1.5 to 2 eV in our tests of three dioxides.", "With spin–orbit coupling a gap in r²SCAN+rVV10 is usually too narrow, so it needn't be nearer the real one than the gap without.", "r²SCAN+rVV10 can choose the wrong magnetic order, or give one to a crystal that really has none."], "caution": "Some of these results are doubtful; see the notes after them.", "values": {"electron_mass_mₑ": "over 50", "electron_masses_by_direction_mₑ": {"along b": 32, "at 7° from [10−1]": "over 50", "at 9° from [101]": "over 50"}, "electron_density_of_states_mass_mₑ": 21, "effective_density_of_conduction_states_at_300_K_per_cm3": 2.4e+21, "conduction_bottom_at": "zone-boundary point k = (0.5, 0, 0.5)", "distance_to_the_next_conduction_band_of_its_spin_eV": 0.16, "hole_mass_mₑ": "over 50", "hole_masses_by_direction_mₑ": {"along a": "over 50", "normal to the ab plane": "over 50", "along b": "over 50"}, "hole_density_of_states_mass_mₑ": 28, "effective_density_of_valence_states_at_300_K_per_cm3": 3.7e+21, "valence_top_at": "zone-boundary point k = (0, 0.5, 0.5)", "distance_to_the_next_valence_band_of_its_spin_eV": 0.08}, "structure": {"cell": {"a": 5.95, "b": 8.571, "c": 7.96, "beta": 88.34}, "sites": [["Cs", "1a", 0, 0, 0], ["In", "1b", 0, 0.5, 0], ["Pu", "2l", 0.5, 0.2542, 0.5], ["Cl", "2m", 0.2491, 0, 0.6115], ["Cl", "2n", 0.2425, 0.5, 0.6236], ["Cl", "4o", 0.291, 0.2675, 0.2094]], "relaxed_in": "r²SCAN+rVV10", "starting_structure": "a calculated one from the Alexandria database"}, "ground_state": {"method": "r²SCAN+rVV10", "program": "dft", "energy_above_hull_meV_per_atom": 108, "magnetic_order": "antiferromagnetic"}, "notes_on_the_results": {"notes": ["The conduction band comes within 0.02 eV of its bottom at Γ too.", "Electrons, whose edge lies at the zone-boundary point k = (0.5, 0, 0.5): 32.5 mₑ along b, 230 at 7° from [10−1] and 1300 at 9° from [101], with a harmonic mean of 83. Their band comes within 0.02 eV of that edge at Γ, where the gap counts as direct. Their density-of-states mass, with all bands and valleys, is 20.8 mₑ. At the edge's own wavevector, the next band of its spin lies 0.21 eV higher. Among the states within 0.1 eV of the edge, that vertical distance falls to about 0.16 eV.", "The valence band comes within 0.02 eV of its top at Γ too.", "Holes, whose edge lies at the zone-boundary point k = (0, 0.5, 0.5): 240 mₑ along a, 11000 normal to the ab plane and 17000 along b, with a harmonic mean of 700. Their band comes within 0.02 eV of that edge at Γ, where the gap counts as direct. Their density-of-states mass, with all bands and valleys, is 28.1 mₑ. At the edge's own wavevector, the next band of its spin lies 0.13 eV lower. Among the states within 0.1 eV of the edge, that vertical distance falls to about 0.08 eV.", "HSE06 puts the valence top at zone-boundary point k = (0.5, 0.5, 0), so the holes' masses may differ from these.", "The gap of these bands, 1.10 eV, is well under HSE06's, 3.41, so their edges may be other states than the real ones, or have other shapes.", "The remaining notes are on the crystal's structure and ground state.", "The crystal's relaxation moved far from the starting structure.", "The ground state's moments on plutonium are the spins alone, without the orbital moments that spin–orbit coupling brings. The real moments on plutonium, and their order, may be quite different, or they may vanish."], "on_the_method": {"known_error": "We have no test on magnets or on bands as narrow as its electrons' and holes', whose masses depend strongly on the functional, and whose real carriers often hop as small polarons."}}, "run_times": {"this_property": ["r²SCAN+rVV10 single point with band energies, 4 runs (12 atoms, 112 k-points, spin-polarised): from 40 s (bands at 36 k-points) to 2.1 min (bands at 48 k-points) on 16 vCPUs, summing to 5.9 min.", "BoltzTraP2, band interpolation and Boltzmann transport (12 atoms, 12 bands, 48 irreducible k-points): 3 s on 4 vCPUs (AMD EPYC).", "Together these used 95 vCPU-minutes."]}}